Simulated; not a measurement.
{"formula": "NbNiPd", "space_group": "Cmcm", "property": "Bader charges", "method": {"name": "r²SCAN, with Bader's analysis of the density", "program": "our DFT code", "known_error": "In our tests on over 100 crystals, our DFT code's and VASP's mean charges of an element differed by 0.01 e in the median, and by about 0.3 e at most, in perchlorates, where our DFT code's match a calculation with all the electrons."}, "notes": ["A Bader charge is not an oxidation state: in a salt it's usually smaller, and in an alloy it also counts how the atoms share the space.", "Our own script averages the atoms' charges, and gives any maximum of the density on a bond between two like atoms of a non-metal or metalloid to those atoms.", "Electrons between the atoms, as in an electride, count as an atom's unless the density has a maximum there."], "structure": {"cell": {"a": 2.761, "b": 14.022, "c": 4.387}, "sites": [["Nb", "4c", 0, 0.1038, 0.25], ["Ni", "4c", 0, 0.4493, 0.25], ["Pd", "4c", 0, 0.7846, 0.25]], "relaxed_in": "r²SCAN", "starting_structure": "a calculated one from the Alexandria database"}, "values": {"mean_charges_e": {"Nb": 1.11, "Ni": -0.58, "Pd": -0.53}, "mean_basin_volumes_Å3": {"Nb": 13.4, "Ni": 13.0, "Pd": 16.1}}, "ground_state": {"method": "r²SCAN", "program": "our DFT code", "energy_above_hull_meV_per_atom": 15, "magnetic_order": "none"}, "run_times": {"this_property": ["Our DFT code, r²SCAN single point with Bader charges (6 atoms, 1,080 k-points): 22 s on 4 vCPUs (AMD EPYC)."]}}